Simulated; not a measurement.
{"formula": "Ba2PtAs3", "space_group": "Fmmm", "property": "electric field gradients and quadrupole couplings", "method": {"name": "r²SCAN+rVV10", "program": "dft", "known_error": "In our tests on 74 crystals, 83 quadrupole couplings of various elements lay typically 10% from the measured ones, and within 25% four times in five, though small ones can be far off."}, "notes": ["The gradients are for atoms at rest. Vzz is the tensor's principal value of largest size. A coupling is the size of eQVzz/h, for the isotope's tabulated quadrupole moment Q (Stone, IAEA, INDC(NDS)-0833, 2021). A site's number counts its element's sites in the structure's order.", "Spin–orbit coupling is left out, which can move the gradients at and beside Pt. In our tests it moved some heavy elements' by next to nothing, and Bi's in Bi₂Se₃ by over half."], "caution": "Some of these results are doubtful; see the notes after them.", "structure": {"cell": {"a": 9.371, "b": 9.346, "c": 14.862}, "sites": [["Ba", "8f", 0.25, 0.25, 0.25], ["Ba", "8h", 0, 0.2352, 0], ["Pt", "8i", 0, 0, 0.3241], ["As", "8i", 0, 0, 0.1629], ["As", "16n", 0.2187, 0, 0.4179]], "relaxed_in": "r²SCAN+rVV10", "starting_structure": "a calculated one from the Alexandria database"}, "values": {"sites": {"Ba1": {"Vzz_1e21_V_per_m2": 3.73, "asymmetry": 0.97, "isotope": "137Ba", "quadrupole_coupling_size_MHz": 21.3, "highest_NQR_line_MHz": 12.2}, "Ba2": {"Vzz_1e21_V_per_m2": 6.1, "asymmetry": 0.12, "isotope": "137Ba", "quadrupole_coupling_size_MHz": 34.8, "highest_NQR_line_MHz": 17.4}, "Pt": {"Vzz_1e21_V_per_m2": null}, "As1": {"Vzz_1e21_V_per_m2": 33.5, "asymmetry": 0.21, "Vzz_axis": "along a", "isotope": "75As", "quadrupole_coupling_size_MHz": 252, "highest_NQR_line_MHz": 127}, "As2": {"Vzz_1e21_V_per_m2": -16.3, "asymmetry": 0.92, "Vzz_axis": "along b", "isotope": "75As", "quadrupole_coupling_size_MHz": 122, "highest_NQR_line_MHz": 69.3}}}, "ground_state": {"method": "r²SCAN+rVV10", "program": "dft", "energy_above_hull_meV_per_atom": 77, "magnetic_order": "none"}, "notes_on_the_results": {"notes": ["In 10²¹ V/m², Vzz comes out as −25.5 (asymmetry 0.72) at Pt. That isn't given as a value, since it's what is left of large parts that cancel, on which our codes have disagreed.", "By Löwdin's projections, As1's p orbital along the axis of Vzz holds 0.89 electrons, and the two across it 1.34 each on average; As2's p orbital along the axis of Vzz holds 1.37 electrons, and the two across it 1.09 each on average. These counts move charge from anions to cations, so they compare only between sites with like neighbours, and to about 0.03 electron. In our tests such counts followed large changes of a gradient, but not always those of about 10%.", "At Ba1 and Ba2, a coarser mesh of k-points may change the gradient by up to a quarter, or by 0.04 × 10²¹ V/m² where it is small.", "Where the asymmetry is near 1, Vzz's sign and axis say little."]}, "run_times": {"this_property": ["r²SCAN+rVV10 single point with electric field gradients, 2 runs (12 atoms): 9 s (288 k-points) and 12 s (600 k-points) on 16 vCPUs (AMD EPYC).", "r²SCAN+rVV10 single point (12 atoms, 288 k-points): 15 s on 16 vCPUs (AMD EPYC).", "Together these used 9.6 vCPU-minutes."]}}